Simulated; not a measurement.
{"formula": "Cs3NaSc2Cl9", "space_group": "P-3m1", "property": "relaxed structure and formation energy", "method": {"name": "r²SCAN+rVV10", "program": "dft"}, "notes": ["A learned potential took the relaxation's first steps, and DFT finished it. No distortion of lower symmetry was looked for, except any that an order of spins or orbitals brings, so the crystal may be unstable against one.", "The hull is built from a list of measured and predicted phases of these elements, in the same method. Most of those were relaxed by a learned potential and then loosely by DFT, which in a few left the potential's cell as it was.", "In our tests the cohesive energies of 22 transition metals missed by 0.4 eV per atom on average, and a compound carries its elements' errors in proportion.", "A label such as Cs1 counts that element's sites, in the structure's order.", "The formation energy is relative to bcc Cs, bcc Na, hcp Sc (ferromagnetic in r²SCAN+rVV10, unlike the real metal; the moments lower that metal by about 40 meV per Sc atom) and Cl₂ molecules.", "Our list of phases has no other structure of this formula, so none was compared.", "Without a U, r²SCAN+rVV10 can turn an insulating oxide or halide with moments into a metal.", "r²SCAN+rVV10 can give a metal moments that are too large, or that the real one lacks, and can choose the wrong order."], "caution": "Some of these results are doubtful; see the notes after them.", "values": {"formation_energy_eV_per_atom": -2.428, "energy_above_hull_meV_per_atom": 17, "cohesive_energy_eV_per_atom": 4.01, "band_gap_eV": 0.0, "states_at_fermi_level_per_eV_per_atom": 0.24, "unenhanced_sommerfeld_coefficient_mJ_per_K2_per_mol_of_atoms": 0.56, "density_g_per_cm3": 3.3, "volume_Å3_per_atom": 27.86, "magnetic_order": "ferromagnetic", "kind_of_order_is_decided_in_this_method": false, "net_moment_μB_per_formula_unit": 1.0, "dimensions_of_bonding": 3, "is_polar": false, "nearest_neighbours_Å": {"Sc–Cl": 2.49, "Na–Cl": 2.71, "Cs–Cl": 3.61}, "neighbours": {"Cs1": "12 Cl (6 at 3.61 and 6 at 3.67 Å) [CsCl₁₂ cuboctahedron]", "Cs2": "12 Cl (3 at 3.65, 6 at 3.68 and 3 at 3.73 Å) [CsCl₁₂ cuboctahedron]", "Na": "6 Cl at 2.71 Å [NaCl₆ octahedron]", "Sc": "6 Cl (3 at 2.49 and 3 at 2.58 Å) [ScCl₆ octahedron]", "Cl1": "2 Sc at 2.58 Å (180° apart) and 4 Cs (2 at 3.67 and 2 at 3.73 Å)", "Cl2": "1 Sc at 2.49 Å, 1 Na at 2.71 Å and 4 Cs (1 at 3.61, 1 at 3.65 and 2 at 3.68 Å)"}, "lowest_mixture_of_other_formulas": [{"formula": "Cs2NaScCl6", "space_group": "Fm-3m", "share_of_atoms": 0.667, "formation_energy_eV_per_atom": -2.478, "structure_is_from": "the Materials Project"}, {"formula": "Cs3Sc2Cl9", "space_group": "R-3c", "share_of_atoms": 0.311, "formation_energy_eV_per_atom": -2.547, "structure_is_from": "the Materials Project"}, {"formula": "Sc", "share_of_atoms": 0.022}], "energy_above_that_mixture_meV_per_atom": 17}, "structure": {"cell": {"a": 7.339, "c": 8.959}, "sites": [["Cs", "1a", 0, 0, 0], ["Cs", "2d", "1/3", "2/3", 0.3429], ["Na", "1b", 0, 0, 0.5], ["Sc", "2d", "1/3", "2/3", 0.835], ["Cl", "3e", 0.5, 0, 0], ["Cl", "6i", 0.1715, 0.8285, 0.6791]], "relaxed_in": "r²SCAN+rVV10", "before_relaxation": {"source": "a calculated one from the Alexandria database", "space_group": "P-3m1", "cell": {"a": 7.47, "c": 9.2}, "sites": [["Cs", "1a", 0, 0, 0], ["Cs", "2d", "1/3", "2/3", 0.3445], ["Na", "1b", 0, 0, 0.5], ["Sc", "2d", "1/3", "2/3", 0.8375], ["Cl", "3e", 0.5, 0, 0], ["Cl", "6i", 0.1737, 0.8263, 0.6823]]}}, "notes_on_the_results": {"notes": ["The states at the Fermi level are averaged over about 0.1 eV. Its bands overlap so little that this average may be what gives it most of them, so they and the Sommerfeld coefficient are only rough.", "Through its 6 Cl, Na shares corners with 6 Sc. Through its 6 Cl, Sc shares corners with 3 Na and 3 Sc (Sc–Cl–Sc 180°). That count leaves out Cs.", "The magnetic order is undecided, since the lowest states are too close to rank with confidence.", "The Sc ions lie on a symmetry axis and, by a rough count from the net moment, may have their d level partly filled, and no run started from a Jahn–Teller distortion that alternates from ion to ion. So r²SCAN+rVV10 could have missed a gap that needs such a distortion, or an order of the orbitals or charges.", "It has no gap, as the valence and conduction bands overlap, by at least 0.11 eV."], "on_the_method": {"known_error": "On compounds with a large volume per atom in our tests, it missed measured formation enthalpies by 0.06 eV per atom and volumes by 1.7% on average. Its competing phases and elements may have used any of our builds. Put on one zero, their energies agreed within 0.13 meV per atom in nine of ten, but about one magnetic run in fifty ended in another state."}}, "run_times": {"relaxation_and_ground_state": ["The learned potential PET-MAD, first guess at the structure, which DFT may not use (15 atoms): 8 s on 4 vCPUs (AMD EPYC).", "r²SCAN+rVV10 single point, 2 runs (15 atoms): 9 s (4×4×4 k-mesh, light settings) and 16 s (18 k-points, spin-polarised) on 4 vCPUs (Intel Xeon).", "r²SCAN+rVV10 single point, 11 runs (spin-polarised): from 9 s (15 atoms, 4×4×4 k-mesh, light settings) to 79 s (30 atoms, 144 k-points) on 16 vCPUs (Intel Xeon), summing to 5.7 min.", "r²SCAN+rVV10 relaxation, 3 runs (spin-polarised): from 15 s (15 atoms, 100 k-points, 5 steps) to 42 s (30 atoms, 24 k-points, 4 steps) on 16 vCPUs (Intel Xeon), summing to 89 s.", "r²SCAN+rVV10 single point (15 atoms, 4×4×4 k-mesh, spin-polarised, light settings): 27 s on 16 vCPUs (AMD EPYC).", "r²SCAN+rVV10 single point with band energies, 4 runs (15 atoms, 288 k-points, spin-polarised): from 22 s (bands at 14 k-points) to 86 s (bands at 11 k-points) on 16 vCPUs (Intel Xeon), summing to 3.0 min.", "Together these used 2.9 vCPU-hours."]}}